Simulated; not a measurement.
{"formula": "Ti3Ir2Zn", "space_group": "P4/mmm", "property": "Mössbauer parameters", "of": {"nucleus": "193Ir"}, "method": {"name": "r²SCAN", "program": "dft", "known_error": "These runs use's own PAW data, which differ from the ground state's."}, "notes": ["Spin–orbit coupling is left out, which can move the gradients at and beside Ir. In our tests it moved some heavy elements' by next to nothing, and Bi's in Bi₂Se₃ by over half."], "structure": {"cell": {"a": 3.174, "c": 8.937}, "sites": [["Ti", "1a", 0, 0, 0], ["Ti", "2g", 0, 0, 0.3292], ["Ir", "2h", 0.5, 0.5, 0.1667], ["Zn", "1d", 0.5, 0.5, 0.5]], "relaxed_in": "r²SCAN", "starting_structure": "a calculated one from the Alexandria database"}, "values": {"sites": {"Ir": {"isomer_shift_mm_per_s": 1.63, "quadrupole_splitting_mm_per_s": -1.99, "Vzz_1e21_V_per_m2": -12.9, "asymmetry": 0, "Vzz_axis": "along c (along its bonds to Ir and Zn)"}}}, "ground_state": {"method": "r²SCAN", "program": "dft", "energy_above_hull_meV_per_atom": 72, "magnetic_order": "none"}, "notes_on_the_results": {"notes": ["The parameters are for atoms at rest. Velocities are for the γ ray of 73 keV. The splitting has the sign of eQVzz, for the ground level's tabulated quadrupole moment Q of +751 mb (Stone, IAEA, INDC(NDS)-0833, 2021).", "By Löwdin's projections in the DFT code, Ir's d orbitals hold 8.04 electrons, and dxy + dx²−y² − (dxz + dyz)/2 − dz² is +0.02, with z along the axis of Vzz. These counts move charge from anions to cations, so they compare only between sites with like neighbours, and to about 0.03 electron. A positive imbalance makes Vzz more positive, but uneven p orbitals, which aren't counted, often outweigh it.", "The isomer shift is against Ir metal, from the density at the nucleus by a straight line that is fitted to the measured shifts of 7 sites. So few sites make the known error itself unsure, and five of them are complex ions, which we calculated in salts of our own choice."]}, "run_times": {"this_property": ["r²SCAN single point with electric field gradients (6 atoms, 4,332 k-points): 78 s on 4 vCPUs (Intel Xeon).", "r²SCAN single point with electric field gradients on a coarser k-mesh as a check (6 atoms, 1,960 k-points): 39 s on 4 vCPUs (Intel Xeon).", "r²SCAN single point (6 atoms, 968 k-points): 17 s on 4 vCPUs (Intel Xeon).", "Together these used 8.9 vCPU-minutes."]}}